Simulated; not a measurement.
{"formula": "Ba8AuIn2", "space_group": "C2/m", "property": "relaxed structure and formation energy", "method": {"name": "r²SCAN", "program": "dft", "known_error": "On alloys and other crystals with few anions or none in our tests, it missed measured formation enthalpies by 0.05 eV per atom and volumes by 1.5% on average. Its competing phases and elements may have used any of our builds. Put on one zero, their energies agreed within 0.13 meV per atom in nine of ten, but about one magnetic run in fifty ended in another state."}, "notes": ["A learned potential took the relaxation's first steps, and DFT finished it. No distortion of lower symmetry was looked for, except any that an order of spins or orbitals brings, so the crystal may be unstable against one.", "In our tests the cohesive energies of 22 transition metals missed by 0.4 eV per atom on average, and a compound carries its elements' errors in proportion.", "The states at the Fermi level are averaged over about 0.1 eV.", "A label such as Ba1 counts that element's sites, in the structure's order.", "The formation energy is relative to bcc Ba, fcc Au and tetragonal In.", "Our list of phases has no other structure of this formula, so none was compared."], "structure": {"cell": {"a": 21.194, "b": 5.987, "c": 8.186, "beta": 107.33}, "sites": [["Ba", "4i", 0.0978, 0, 0.426], ["Ba", "4i", 0.1567, 0, 0.9569], ["Ba", "4i", 0.291, 0, 0.7044], ["Ba", "4i", 0.4722, 0, 0.2036], ["Au", "2a", 0, 0, 0], ["In", "4i", 0.3162, 0, 0.2937]], "relaxed_in": "r²SCAN", "before_relaxation": {"source": "a calculated one from the Alexandria database", "space_group": "C2/m", "cell": {"a": 21.332, "b": 6.012, "c": 8.216, "beta": 107.19}, "sites": [["Ba", "4i", 0.0966, 0, 0.426], ["Ba", "4i", 0.1577, 0, 0.9582], ["Ba", "4i", 0.2914, 0, 0.7016], ["Ba", "4i", 0.4715, 0, 0.2048], ["Au", "2a", 0, 0, 0], ["In", "4i", 0.3162, 0, 0.2919]]}}, "values": {"formation_energy_eV_per_atom": null, "energy_above_hull_meV_per_atom": null, "cohesive_energy_eV_per_atom": 2.62, "band_gap_eV": 0.0, "states_at_fermi_level_per_eV_per_atom": 0.64, "unenhanced_sommerfeld_coefficient_mJ_per_K2_per_mol_of_atoms": 1.5, "density_g_per_cm3": 5.11, "volume_Å3_per_atom": 45.07, "magnetic_order": "antiferromagnetic", "kind_of_order_is_decided_in_this_method": true, "net_moment_μB_per_formula_unit": 0.0, "dimensions_of_bonding": 3, "is_polar": false, "nearest_neighbours_Å": {"Ba–Au": 3.44, "Ba–In": 3.56}, "neighbours": {"Ba1": "1 Au at 3.49 Å, 2 In at 3.88 Å and 7 Ba at 4.05 to 4.38 Å", "Ba2": "1 Au at 3.44 Å, 3 In (1 at 3.67 and 2 at 3.77 Å) and 7 Ba at 3.98 to 4.38 Å", "Ba3": "3 In (1 at 3.56 and 2 at 3.76 Å) and 6 Ba at 3.98 to 4.14 Å", "Ba4": "2 Au at 3.56 Å, 1 In at 3.59 Å and 5 Ba (1 at 3.85, 2 at 4.00 and 2 at 4.06 Å)", "Au": "8 Ba (2 at 3.44, 2 at 3.49 and 4 at 3.56 Å) [cube]", "In": "9 Ba at 3.56 to 3.88 Å"}, "lowest_mixture_of_other_formulas": [{"formula": "Ba28In11", "space_group": "Imm2", "share_of_atoms": 0.645, "formation_energy_eV_per_atom": null, "structure_is_by_analogy": true}, {"formula": "Ba3Au", "space_group": "P6_322", "share_of_atoms": 0.331, "formation_energy_eV_per_atom": null, "structure_is_from": "our own calculations"}, {"formula": "Ba2Au", "space_group": "Fd-3m", "share_of_atoms": 0.025, "formation_energy_eV_per_atom": -0.562, "structure_is_from": "Alexandria"}], "energy_above_that_mixture_meV_per_atom": null}, "notes_on_the_results": {"notes": ["The hull is built from a list of measured and predicted phases of these elements, in the same method. Most of those were relaxed by a learned potential and then loosely by DFT, which in a few left the potential's cell as it was. Unlike the crystal, the competing phases and elements weren't searched for opposed orders of spins that no one atom holds, which could lower some of them.", "The relaxed crystal is itself among the listed phases, one from Alexandria.", "Each spin is spread over several atoms or lies between them. The spin density's absolute value adds up to 2.06 μB per formula unit, and the moments within atomic spheres, without their signs, to 0.25. The state that counts as parallel spins has a net moment of 0.65 μB per formula unit, though part of that state's own spin density is opposed, so that its absolute value adds up to 1.42. DFT often gives a metal weak moments that the real one lacks, so this one's may not be real.", "Its bands and formation energy have no values with spin–orbit coupling, since the run with it ended with other moments than the run without, which may or may not be the coupling's doing. Those runs have no gap, with the coupling or without it."]}, "run_times": {"relaxation_and_ground_state": ["The learned potential PET-MAD, first guess at the structure, which DFT may not use (11 atoms): 10 s on 4 vCPUs (Intel Xeon).", "r²SCAN single point, 2 runs (11 atoms): 19 s (72 k-points, light settings) and 42 s (24 k-points, spin-polarised) on 4 vCPUs.", "r²SCAN single point, 8 runs (spin-polarised, light settings): from 12 s (11 atoms, 80 k-points) to 44 s (22 atoms, 40 k-points) on 16 vCPUs (AMD EPYC), summing to 3.3 min.", "r²SCAN relaxation, 5 runs (11 atoms): from 16 s (80 k-points, 6 steps) to 49 s (200 k-points, spin-polarised, 2 steps) on 16 vCPUs (AMD EPYC), summing to 2.6 min.", "r²SCAN single point, 23 runs (spin-polarised): from 67 s (11 atoms, 48 k-points, light settings) to 19 min (11 atoms, 200 k-points) on 4 vCPUs (Intel Xeon), summing to 1.8 h.", "r²SCAN single point (11 atoms, 450 k-points, spin-polarised): 16 min on 16 vCPUs (Intel Xeon).", "r²SCAN relaxation (11 atoms, 200 k-points, spin-polarised, 5 steps): 2.4 min on 16 vCPUs (Intel Xeon).", "r²SCAN single point with band energies (11 atoms, 200 k-points, bands at 156 k-points, spin-polarised): 3.8 min on 16 vCPUs (Intel Xeon).", "r²SCAN single point with density of states (11 atoms, 48 k-points, 384-point k-mesh for the density of states, spin-polarised): 6.2 min on 4 vCPUs (Intel Xeon).", "r²SCAN+SOC single point with density of states (11 atoms, 48 k-points, 384-point k-mesh for the density of states): 20 min on 16 vCPUs (Intel Xeon).", "Together these used 21 vCPU-hours."]}}